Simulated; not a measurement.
{"formula": "Fr3NpCl6", "space_group": "C2/m", "property": "relaxed structure and formation energy", "method": {"name": "r²SCAN+rVV10", "program": "dft", "known_error": "On compounds of Pa to Cm in our tests, with or without rVV10, it missed over 50 measured formation enthalpies by 0.07 to 0.08 eV per atom and 147 volumes by 2.2% on average."}, "notes": ["DFT took every step of the relaxation. No distortion of lower symmetry was looked for, except any that an order of spins or orbitals brings, so the crystal may be unstable against one.", "The values with spin–orbit coupling rest on a further run, with no atom moved and the spins started along c. All the others leave it out. With Pa to Cm we haven't tested the coupling's effect on the formation energy against measurement, and it can differ much between functionals and between programs.", "The hull is built from a list of measured and predicted phases of these elements, in the same method. Most of those were relaxed by a learned potential and then loosely by DFT, which in a few left the potential's cell as it was.", "A label such as Fr1 counts that element's sites, in the structure's order.", "The formation energy is relative to bcc Fr (a calculated form, as the solid has never been made), α-Np and Cl₂ molecules.", "Our list of phases has no other structure of this formula, so none was compared.", "Nearly all the compounds of Fr from which the hull is built are copies of like elements' compounds, so a missing competing phase is likelier than usual.", "A partly filled 5f shell has several states in r²SCAN, and a calculation can end in one that is up to 0.1 eV per atom above the lowest, with another gap and another ranking of the magnetic orders.", "The moments on neptunium are the spins alone, without the orbital moment, which opposes the spin and is usually as large or larger. The real moments on neptunium, and their order, may be quite different, or they may vanish.", "Francium and neptunium have no stable isotopes, so this crystal is radioactive.", "r²SCAN+rVV10 can choose the wrong magnetic order, or give one to a crystal that really has none."], "caution": "Some of these results are doubtful; see the notes after them.", "values": {"formation_energy_eV_per_atom": -2.361, "energy_above_hull_meV_per_atom": 20, "band_gap_eV": 1.86, "gap_is_direct": false, "least_direct_gap_eV": 1.88, "density_g_per_cm3": 4.7, "volume_Å3_per_atom": 39.5, "magnetic_order": "ferromagnetic", "kind_of_order_is_decided_in_this_method": false, "net_moment_μB_per_formula_unit": 4.0, "formation_energy_with_spin_orbit_eV_per_atom": -2.338, "band_gap_with_spin_orbit_eV": 1.81, "dimensions_of_bonding": 3, "is_polar": false, "nearest_neighbours_Å": {"Np–Cl": 2.73, "Fr–Cl": 3.41}, "neighbours": {"Fr1": "6 Cl (4 at 3.41 and 2 at 3.45 Å) [FrCl₆ octahedron, angles 71 to 109°]", "Fr2": "9 Cl at 3.52 to 4.21 Å", "Np": "6 Cl (4 at 2.73 and 2 at 2.76 Å) [NpCl₆ octahedron]", "Cl1": "1 Np at 2.76 Å and 4 Fr (1 at 3.45, 1 at 3.61 and 2 at 3.99 Å)", "Cl2": "1 Np at 2.73 Å and 4 Fr (3 at 3.41 to 3.62 and 1 at 4.21 Å)"}, "lowest_mixture_of_other_formulas": [{"formula": "Fr3Np2Cl9", "space_group": "R-3c", "share_of_atoms": 0.7, "formation_energy_eV_per_atom": -2.431, "structure_is_by_analogy": true}, {"formula": "FrCl", "space_group": "Pm-3m", "share_of_atoms": 0.3, "formation_energy_eV_per_atom": -2.266, "structure_is_by_analogy": true}], "energy_above_that_mixture_meV_per_atom": 20}, "structure": {"cell": {"a": 13.301, "b": 7.775, "c": 8.747, "beta": 119.16}, "sites": [["Fr", "2a", 0, 0, 0], ["Fr", "4i", 0.2274, 0, 0.7331], ["Np", "2d", 0, 0.5, 0.5], ["Cl", "4i", 0.2962, 0, 0.1869], ["Cl", "8j", 0.0757, 0.2546, 0.3566]], "relaxed_in": "r²SCAN+rVV10", "before_relaxation": {"source": "a guess, made by putting other elements into another crystal's structure, with its cell estimated from like compounds, by learned potentials and a fit to DFT's volumes", "space_group": "C2/m", "cell": {"a": 14.267, "b": 8.352, "c": 8.636, "beta": 123.02}, "sites": [["Fr", "2a", 0, 0, 0], ["Fr", "4i", 0.2443, 0, 0.7237], ["Np", "2d", 0, 0.5, 0.5], ["Cl", "4i", 0.2861, 0, 0.1777], ["Cl", "8j", 0.0694, 0.2676, 0.3525]]}}, "notes_on_the_results": {"notes": ["The magnetic order is undecided, since the lowest states are too close to rank with confidence. The spins lie 7.7 Å or more apart and hardly couple, so they would be paramagnetic at all but the lowest temperatures.", "The band gap is indirect, from Γ to the zone-boundary point k = (1, 0, −0.5). Both edges of the gap belong to the majority spin. The least direct gap within one spin lies at Γ. r²SCAN puts the filled 5f levels of neptunium too high and the empty ones too low, so the real gap may be much wider than r²SCAN's, as it was by 1.5 to 2 eV in our tests of three dioxides. Here k is in the reciprocal axes of the conventional cell."]}, "run_times": {"relaxation_and_ground_state": ["r²SCAN+rVV10 single point, 6 runs (10 atoms, spin-polarised): from 96 s (36 k-points, light settings) to 4.8 min (24 k-points) on 4 vCPUs (Intel Xeon), summing to 15 min.", "r²SCAN+rVV10 single point, 10 runs (spin-polarised, light settings): from 28 s (20 atoms, 12 k-points) to 1.7 min (20 atoms, 32 k-points) on 16 vCPUs, summing to 9.9 min.", "r²SCAN+rVV10 single point (20 atoms, 75 k-points, spin-polarised): 5.9 min on 32 vCPUs (Intel Xeon).", "r²SCAN+rVV10 relaxation, with its SCF unconverged, 2 runs (spin-polarised): 5.8 min (10 atoms, 24 k-points, 7 steps) and 32 min (20 atoms, 15 k-points, 8 steps) on 16 vCPUs (Intel Xeon).", "r²SCAN+rVV10 relaxation, 7 runs (spin-polarised): from 47 s (10 atoms, 24 k-points, 2 steps) to 2.1 h (20 atoms, 15 k-points, 18 steps) on 16 vCPUs, summing to 2.6 h.", "r²SCAN+rVV10 relaxation (20 atoms, 75 k-points, spin-polarised, 2 steps): 9.0 min on 32 vCPUs (Intel Xeon).", "r²SCAN+rVV10 single point with band energies, 3 runs (10 atoms, spin-polarised): from 52 s (128 k-points, bands at 25 k-points) to 1.9 min (128 k-points, bands at 61 k-points) on 16 vCPUs, summing to 4.2 min.", "r²SCAN+rVV10+SOC single point with band energies (10 atoms, 16 k-points, bands at 13 k-points): 2.0 min on 16 vCPUs (Intel Xeon).", "Together these used 64 vCPU-hours."]}}